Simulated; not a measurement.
{"formula": "PdAu14Sn", "space_group": "Amm2", "property": "relaxed structure and formation energy", "method": {"name": "r²SCAN", "program": "dft", "known_error": "On alloys and other crystals with few anions or none in our tests, it missed measured formation enthalpies by 0.05 eV per atom and volumes by 1.5% on average. Its competing phases and elements may have used any of our builds. Put on one zero, their energies agreed within 0.13 meV per atom in nine of ten, but about one magnetic run in fifty ended in another state."}, "notes": ["A learned potential took the relaxation's first steps, and DFT finished it. No distortion of lower symmetry was looked for, except any that an order of spins or orbitals brings, so the crystal may be unstable against one.", "The values with spin–orbit coupling rest on a further run, with no atom moved. All the others leave it out.", "The hull is built from a list of measured and predicted phases of these elements, in the same method. Most of those were relaxed by a learned potential and then loosely by DFT, which in a few left the potential's cell as it was.", "In our tests the cohesive energies of 22 transition metals missed by 0.4 eV per atom on average, and a compound carries its elements' errors in proportion.", "The states at the Fermi level are averaged over about 0.1 eV.", "A label such as Au1 counts that element's sites, in the structure's order.", "The formation energy is relative to fcc Pd (ferromagnetic in r²SCAN, unlike the real metal; the moments lower that metal by about 10 meV per Pd atom), fcc Au and grey Sn.", "Our list of phases has no other structure of this formula, so none was compared.", "r²SCAN puts grey tin, the reference for Sn, about 0.1 eV per atom too far below white tin, the metal (against the real difference in Mehl et al., arXiv:2010.07168). So a metal's formation energy can be about 0.1 eV too high for each Sn atom, as our fit to measured intermetallics also finds, with a wide scatter. That changes its energy above the hull only where elemental Sn is a competing phase."], "structure": {"cell": {"a": 9.706, "b": 5.717, "c": 10.173}, "sites": [["Pd", "2a", 0, 0, 0], ["Au", "2b", 0.5, 0, 0.1662], ["Au", "2b", 0.5, 0, 0.6666], ["Au", "4c", 0.2483, 0, 0.8333], ["Au", "4c", 0.2528, 0, 0.3315], ["Au", "4d", 0, 0.2484, 0.2499], ["Au", "4e", 0.5, 0.2497, 0.9167], ["Au", "8f", 0.25, 0.2487, 0.0822], ["Sn", "2a", 0, 0, 0.4997]], "relaxed_in": "r²SCAN", "before_relaxation": {"source": "a calculated one from the Alexandria database", "space_group": "Amm2", "cell": {"a": 9.706, "b": 5.772, "c": 10.373}, "sites": [["Pd", "2a", 0, 0, 0], ["Au", "2b", 0.5, 0, 0.1721], ["Au", "2b", 0.5, 0, 0.6724], ["Au", "4c", 0.2482, 0, 0.8372], ["Au", "4c", 0.2527, 0, 0.3353], ["Au", "4d", 0, 0.2488, 0.2499], ["Au", "4e", 0.5, 0.2496, 0.9223], ["Au", "8f", 0.2502, 0.2486, 0.0862], ["Sn", "2a", 0, 0, 0.4997]]}}, "values": {"formation_energy_eV_per_atom": -0.035, "energy_above_hull_meV_per_atom": 28, "cohesive_energy_eV_per_atom": 3.49, "band_gap_eV": 0.0, "states_at_fermi_level_per_eV_per_atom": 0.29, "unenhanced_sommerfeld_coefficient_mJ_per_K2_per_mol_of_atoms": 0.69, "density_g_per_cm3": 17.55, "volume_Å3_per_atom": 17.64, "magnetic_order": "none", "formation_energy_with_spin_orbit_eV_per_atom": -0.033, "band_gap_with_spin_orbit_eV": 0.0, "states_at_fermi_level_with_spin_orbit_per_eV_per_atom": 0.31, "dimensions_of_bonding": 3, "is_polar": true, "nearest_neighbours_Å": {"Au–Au": 2.84, "Pd–Sn": 2.86}, "neighbours": {"Pd": "2 Sn at 2.86 Å and 10 Au at 2.91 to 2.95 Å [anticuboctahedron]", "Au1, Au2 and Au6": "12 Au at 2.85 to 2.97 Å [anticuboctahedron]", "Au3": "11 Au at 2.86 to 2.97 Å and 1 Pd at 2.95 Å [cuboctahedron]", "Au4": "11 Au at 2.86 to 2.95 Å and 1 Sn at 2.99 Å [cuboctahedron]", "Au5": "8 Au at 2.84 to 2.97 Å, 2 Sn at 2.91 and 2.92 Å and 2 Pd at 2.91 and 2.92 Å [anticuboctahedron]", "Au7": "10 Au at 2.84 to 2.97 Å, 1 Pd at 2.93 Å and 1 Sn at 2.94 Å [cuboctahedron]", "Sn": "2 Pd at 2.86 Å and 10 Au at 2.91 to 2.99 Å [anticuboctahedron]"}, "lowest_mixture_of_other_formulas": [{"formula": "Au", "share_of_atoms": 0.875}, {"formula": "PdSn", "space_group": "Pnma", "share_of_atoms": 0.125, "formation_energy_eV_per_atom": -0.503, "structure_is_from": "the Materials Project"}], "energy_above_that_mixture_meV_per_atom": 28}, "notes_on_the_results": {"notes": ["The relaxed crystal is itself among the listed phases, one from Alexandria.", "No lower state came from starting with parallel spins."]}, "run_times": {"relaxation_and_ground_state": ["The learned potential PET-MAD, first guess at the structure, which DFT may not use (16 atoms): 12 s on 4 vCPUs (AMD EPYC).", "r²SCAN single point, 2 runs (16 atoms): 56 s (120 k-points, light settings) and 73 s (32 k-points, spin-polarised) on 4 vCPUs (Intel Xeon).", "r²SCAN single point, 3 runs (16 atoms): from 23 s (120 k-points, spin-polarised, light settings) to 85 s (768 k-points) on 16 vCPUs (Intel Xeon), summing to 2.3 min.", "r²SCAN relaxation, 2 runs (16 atoms): 29 s (128 k-points, 6 steps) and 2.4 min (768 k-points, 5 steps) on 16 vCPUs (Intel Xeon).", "r²SCAN single point with band energies (16 atoms, 180 k-points, bands at 148 k-points): 94 s on 16 vCPUs (Intel Xeon).", "r²SCAN single point with density of states (16 atoms, 75 k-points, 600-point k-mesh for the density of states): 49 s on 16 vCPUs (Intel Xeon).", "r²SCAN+SOC single point with density of states (16 atoms, 75 k-points, 600-point k-mesh for the density of states): 4.2 min on 16 vCPUs (Intel Xeon).", "Together these used 3.3 vCPU-hours."]}}